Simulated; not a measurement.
{"formula": "V2Al5", "space_group": "P4/mbm", "property": "magnetic moments under pressure", "method": {"name": "r²SCAN, from cells of slightly less and more volume with the shape and atoms relaxed, at 0 K", "program": "dft", "known_error": "In our tests of r²SCAN on three strongly magnetic metals, the net moment's fall with pressure was within 12% of the measured one in two of them, but three times too small in YFe₂, and in 29 crystals whose d ln m/d ln V was 1 or more, another meta-GGA found no magnetic order in half, and typically differed by a factor of two in the rest."}, "notes": ["The remaining notes are on the crystal's structure and ground state.", "r²SCAN can give a metal moments that are too large, or that the real one lacks, and can choose the wrong order."], "values": {"log_moment_slope_with_log_volume": 1.67, "hydrostatic_bulk_modulus_GPa": 103}, "structure": {"cell": {"a": 9.059, "c": 2.735}, "sites": [["V", "4g", 0.1792, 0.6792, 0], ["Al", "2c", 0, 0.5, 0.5], ["Al", "8j", 0.0603, 0.2041, 0.5]], "relaxed_in": "r²SCAN", "starting_structure": "a guess, made by putting other elements into another crystal's structure, and relaxing or resizing it with learned potentials"}, "ground_state": {"method": "r²SCAN", "program": "dft", "energy_above_hull_meV_per_atom": 78, "magnetic_order": "antiferromagnetic"}, "notes_on_the_results": {"notes": ["With 2% less and more volume (steps of 0.02 in ln V), and the shape and atoms relaxed, in the same magnetic order, the pressure changes by +2.15 and −1.98 GPa, which is a bulk modulus of 103 GPa. Each 1% of volume changes a by 0.33% and c by 0.33%.", "The integral of the spin density's size, which is 0.72 μB per atom, changes by −3.43% when squeezed and by +3.26% when stretched, so d ln m/d ln V is 1.67."]}, "run_times": {"this_property": ["r²SCAN relaxation in a fixed cell, 5 runs (28 atoms, 192 k-points, spin-polarised): from 9 s (1 step) to 48 s (3 steps) on 16 vCPUs, summing to 2.1 min."]}}